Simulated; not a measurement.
{"formula": "SrSe", "space_group": "Fm-3m", "property": "point defect", "of": {"defect": "F on Se's site"}, "method": {"name": "HSE06 supercell at one k-point, with the atoms held where r²SCAN+rVV10 left them after a search in PBEsol, and corrected for its size", "program": "VASP 6.6.1, with our DFT code for the band gap and the permittivities, and pydefect 0.10.1 for the correction"}, "notes": ["Charges from +1 to −1 were calculated, in a supercell of 54 atoms whose images lie 13.2 Å apart. There, at one mean-value k-point, away from Γ, VASP relaxed eleven defect structures with PBEsol, and then, with r²SCAN+rVV10, the best at each charge that the defect held. A relaxation stops, often at its first step in the second functional, once it is predicted to gain under 4 meV more in the first or 8 meV in the second, and that gain is counted. One that runs out of steps may have up to 50 meV left. The size correction (after Kumagai and Oba) uses a static permittivity of 10.2.", "Only the nearest neighbours are listed, so longer bonds may be left out.", "The remaining notes are on the crystal's structure and ground state.", "The gap in r²SCAN+rVV10 is typically 20 to 30% too narrow, by our tests."], "caution": "Some of these results are doubtful; see the notes after them.", "structure": {"cell": {"a": 6.243}, "sites": [["Sr", "4a", 0, 0, 0], ["Se", "4b", 0.5, 0.5, 0.5]], "relaxed_in": "r²SCAN+rVV10", "starting_structure": "a measured one from the Crystallography Open Database"}, "values": {"host_band_gap_eV": 3.06, "stable_charges": [1, 0], "transition_levels": [{"charges": "+1/0", "above_valence_band_eV": null, "below_conduction_band_eV": null}]}, "ground_state": {"method": "r²SCAN+rVV10", "program": "our DFT code", "energy_above_hull_meV_per_atom": 0, "magnetic_order": "none"}, "notes_on_the_results": {"notes": ["VASP then ran HSE06 on three of the defect's structures and on the perfect cell, with the atoms held. Those are the states that were stable in r²SCAN or might become so, and the hybrid hasn't tested any other charge. The valence-band top is the perfect cell's highest level, moved by r²SCAN's step from its k-point to the true top, and the gap of 3.1 eV is HSE06's by our DFT code.", "A carrier that is widely spread in r²SCAN isn't shown to be localised in the hybrid. In so small a cell its exchange with itself and the size correction then make its level too deep, so that isn't settled.", "As the Fermi level rises through the gap, the defect's charge goes from +1 to 0. (+1/0) isn't settled, and came out 2.88 eV above the valence-band top and 0.18 eV below the conduction-band bottom. No negative state was found to be stable in the gap (though the crossing (0/−1) lies only 0.44 eV inside the conduction band).", "Counting from the valence-band top, the study from r²SCAN+rVV10's energies, in the same gap, has (+1/0) not settled.", "At a charge of +1, it has 3 Sr at 2.57 to 2.60 Å, where Se had 6 Sr at 3.12 Å (of which 3 Sr are now 3.92 Å away), and lies 0.9 Å off the site. At a charge of 0, with one unpaired electron and 64% of the atoms' spin on three Sr and one F, it has 3 Sr at 2.44 Å, where Se had 6 Sr at 3.12 Å (of which 3 Sr are now 4.15 Å away), and lies 1.4 Å off the site.", "At a charge of 0 the structure wasn't relaxed in the hybrid, and may spread the electron too far in so polar a crystal, so its level may be deeper.", "At a charge of −1 the extra electrons spread widely from each of the search's usual starting structures that settled in PBEsol, whose conduction band lies too low. So three distorted starting structures were relaxed again at a k-point where that band lies 0.27 eV higher. The lowest structure that kept those electrons localised was relaxed in r²SCAN+rVV10 at the usual k-point, and kept them there too.", "HSE06 often makes so wide a gap too narrow, by a few tenths of an eV or, in the widest, by over 2 eV, so levels may lie further from one edge or both than is given, and one just inside the true gap may be missed."], "on_the_method": {"known_error": "Twenty donors' levels were 0.13 eV from measured ones on average, but the eight deeper than 0.1 eV were 0.3 off and the worst 1.2."}}, "run_times": {"this_property": ["Our DFT code, r²SCAN single point, 2 runs (2 atoms): 4 s (5×5×5 k-mesh) and 5 s (9×9×9 k-mesh) on 4 vCPUs (AMD EPYC).", "Our DFT code, r²SCAN single point with band energies, 2 runs (2 atoms, 5×5×5 k-mesh): 3 s (bands at 6 k-points) and 5 s (bands at 46 k-points) on 4 vCPUs (AMD EPYC).", "Our DFT code, HSE06 single point with band energies (2 atoms, 5×5×5 k-mesh, bands at 1 k-point): 9 s on 16 vCPUs (Intel Xeon).", "Our DFT code, r²SCAN single point with band energies (2 atoms, 7×7×7 k-mesh, bands at 4 k-points): 6 s on 4 vCPUs (Intel Xeon).", "Our DFT code, r²SCAN DFPT Γ-point phonons, permittivity and Born charges with their ground state (2 atoms, 5×5×5 k-mesh, further k-points of its own for the field's response): 25 s on 4 vCPUs (Intel Xeon).", "pydefect, finite-size charge corrections, 15 runs: 2 to 4 s each on 4 vCPUs (AMD EPYC), summing to 35 s.", "Its runs, timed or not, include those on the perfect crystal, and the semilocal search for the defect's structures."]}}